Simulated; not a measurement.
{"formula": "CsCuPdF5", "space_group": "Imma", "property": "relaxed structure and formation energy", "method": {"name": "r²SCAN", "program": "dft", "known_error": "On oxides and halides in our tests, it missed measured formation enthalpies by 0.07 eV per atom and volumes by 1% on average. Its competing phases and elements may have used any of our builds. Put on one zero, their energies agreed within 0.13 meV per atom in nine of ten, but about one magnetic run in fifty ended in another state."}, "notes": ["A learned potential took the relaxation's first steps, and DFT finished it. No distortion of lower symmetry was looked for, except any that an order of spins or orbitals brings, so the crystal may be unstable against one.", "The hull is built from a list of measured and predicted phases of these elements, in the same method. Most of those were relaxed by a learned potential and then loosely by DFT, which in a few left the potential's cell as it was.", "In our tests the cohesive energies of 22 transition metals missed by 0.4 eV per atom on average, and a compound carries its elements' errors in proportion.", "A label such as F1 counts that element's sites, in the structure's order.", "The formation energy is relative to bcc Cs, fcc Cu, fcc Pd (ferromagnetic in r²SCAN, unlike the real metal; the moments lower that metal by about 10 meV per Pd atom) and F₂ molecules.", "Our list of phases has no other structure of this formula, so none was compared.", "r²SCAN can choose the wrong magnetic order, or give one to a crystal that really has none."], "caution": "Some of these results are doubtful; see the notes after them.", "values": {"formation_energy_eV_per_atom": -2.013, "energy_above_hull_meV_per_atom": 12, "cohesive_energy_eV_per_atom": 3.65, "band_gap_eV": 0.27, "gap_is_direct": true, "least_direct_gap_eV": 0.27, "density_g_per_cm3": 4.98, "volume_Å3_per_atom": 16.57, "magnetic_order": "antiferromagnetic", "kind_of_order_is_decided_in_this_method": true, "net_moment_μB_per_formula_unit": 0.0, "dimensions_of_bonding": 3, "is_polar": false, "nearest_neighbours_Å": {"Cu–F": 1.93, "Pd–F": 1.97, "Cs–F": 2.92}, "neighbours": {"Cs": "11 F (4 at 2.92 and 7 at 3.36 to 3.68 Å) [4 more F at 4.03 Å]", "Cu": "6 F (2 at 1.93 and 4 at 2.06 Å) [CuF₆ octahedron, angles 85 to 95°]", "Pd": "4 F at 1.97 Å [PdF₄ square]", "F1": "2 Cu at 1.93 Å (143° apart) and 3 Cs (2 at 3.39 and 1 at 3.68 Å)", "F2": "1 Pd at 1.97 Å, 1 Cu at 2.06 Å (Pd–F–Cu 131°) and 2 Cs at 2.92 and 3.36 Å"}, "shortest_distances_of_other_pairs_Å": {"Pd–Pd": 3.35, "Cu–Cu": 3.66, "Cu–Pd": 3.67, "Cs–Cu": 3.98}, "lowest_mixture_of_other_formulas": [{"formula": "CsPdF3", "space_group": "Pm-3m", "share_of_atoms": 0.625, "formation_energy_eV_per_atom": -2.141, "structure_is_from": "the Materials Project"}, {"formula": "CuF2", "space_group": "P2_1/c", "share_of_atoms": 0.375, "formation_energy_eV_per_atom": -1.833, "structure_is_from": "the Materials Project"}], "energy_above_that_mixture_meV_per_atom": 12}, "structure": {"cell": {"a": 6.702, "b": 7.313, "c": 10.819}, "sites": [["Cs", "4e", 0, 0.25, 0.6043], ["Cu", "4a", 0, 0, 0], ["Pd", "4c", 0.25, 0.25, 0.25], ["F", "4e", 0, 0.25, 0.944], ["F", "16j", 0.2268, 0.0594, 0.1219]], "relaxed_in": "r²SCAN", "before_relaxation": {"source": "a calculated one, made by putting other elements into a structure from the Materials Project or the Crystallography Open Database and relaxing it with the learned potential PET-OMat", "space_group": "Imma", "cell": {"a": 6.632, "b": 7.564, "c": 10.842}, "sites": [["Cs", "4e", 0, 0.25, 0.6134], ["Cu", "4a", 0, 0, 0], ["Pd", "4c", 0.25, 0.25, 0.25], ["F", "4e", 0, 0.25, 0.9391], ["F", "16j", 0.2327, 0.063, 0.1216]]}}, "notes_on_the_results": {"notes": ["Through its 6 F, Cu shares corners with 2 Cu (Cu–F–Cu 143°) and 4 Pd. Through its 4 F, Pd shares corners with 4 Cu. That count leaves out Cs.", "The band gap is direct, at Γ.", "Without a U, the gap in r²SCAN of a compound with moments on an open d shell can be several times too narrow."]}, "run_times": {"relaxation_and_ground_state": ["The learned potential PET-MAD, first guess at the structure, which DFT may not use (16 atoms): 21 s on 4 vCPUs (Intel Xeon).", "r²SCAN single point, 7 runs (16 atoms): from 10 s (72 k-points, light settings) to 24 s (108 k-points, spin-polarised, light settings) on 4 vCPUs (AMD EPYC), summing to 1.8 min.", "r²SCAN single point, 13 runs (spin-polarised): from 10 s (16 atoms, 72 k-points, light settings) to 32 s (16 atoms, 384 k-points) on 16 vCPUs, summing to 4.5 min.", "r²SCAN relaxation, 2 runs (16 atoms, spin-polarised): 25 s (72 k-points, 5 steps) and 36 s (144 k-points, 6 steps) on 16 vCPUs (Intel Xeon).", "r²SCAN single point with band energies, 2 runs (16 atoms, 144 k-points, spin-polarised): 21 s (bands at 17 k-points) and 46 s (bands at 154 k-points) on 16 vCPUs (Intel Xeon).", "Together these used 1.9 vCPU-hours."]}}